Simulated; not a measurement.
{"formula": "La3RuSn", "space_group": "P-1", "property": "plasma frequency and Fermi velocity", "method": {"name": "r²SCAN", "program": "The DFT code and BoltzTraP2 26.3.1", "known_error": "In our tests on 28 metals, its plasma frequencies missed the measured ones by 13% in the median and were mostly too high, most of all in the magnets Fe and FeSn, at 1.7 and 2.6 times the measured."}, "notes": ["BoltzTraP2 interpolated the bands from 2836 irreducible k-points. The sums over the Fermi surface are at 300 K, without spin–orbit coupling. The plasma frequency is Drude's, unscreened. All electrons are taken to have one mean free path λ, which isn't calculated. Correlations that make electrons heavier are left out."], "caution": "The crystal's structure or ground state is in some doubt; see the notes after the results.", "structure": {"cell": {"a": 6.156, "b": 7.011, "c": 6.989, "alpha": 85.48, "beta": 79.58, "gamma": 87.88}, "sites": [["La", "2i", 0.1397, 0.2077, 0.3525], ["La", "2i", 0.3215, 0.043, 0.8225], ["La", "2i", 0.3449, 0.524, 0.7694], ["Ru", "2i", 0.3707, 0.8137, 0.5282], ["Sn", "2i", 0.1583, 0.715, 0.2133]], "relaxed_in": "r²SCAN", "starting_structure": "a calculated one from the Alexandria database"}, "values": {"plasma_frequency_eV": 2.33, "rms_fermi_velocity_1e5_m_per_s": 2.86, "resistivity_times_mean_free_path_1e-16_ohm_m2": 28.1, "lowest_plasma_frequency_eV": 1.93, "highest_plasma_frequency_eV": 2.68, "resistivity_times_mean_free_path_along_best_axis_1e-16_ohm_m2": 21.7, "resistivity_times_mean_free_path_along_worst_axis_1e-16_ohm_m2": 38.9}, "ground_state": {"method": "r²SCAN", "program": "dft", "energy_above_hull_meV_per_atom": 56, "magnetic_order": "none"}, "notes_on_the_results": {"notes": ["The plasma frequency is 2.68 eV at 11° from the normal to the ab plane, 2.32 at 14° from the normal to the ac plane and 1.93 at 13° from a, with a root mean square of 2.33. On their own k-mesh, these sums have 0.75 states per eV and atom at the Fermi level.", "The resistivity times λ is 21.7 × 10⁻¹⁶ Ω m² at 10° from the normal to the ab plane, 28.7 at 15° from the normal to the ac plane and 38.9 at 14° from a, with a harmonic mean of 28.1.", "The remaining notes are on the crystal's structure and ground state.", "The crystal lies 56 meV per atom above another structure of this formula, one built by analogy with a form of La₃RhSn, in space group Pnma."]}, "run_times": {"this_property": ["r²SCAN single point with band energies, 8 runs (10 atoms, 160 k-points): from 29 s (bands at 320 k-points) to 70 s (bands at 1,418 k-points) on 16 vCPUs, summing to 6.7 min.", "BoltzTraP2, band interpolation and Boltzmann transport, 4 runs (10 atoms, 7 bands): from 4 s (141 irreducible k-points) to 36 s (2,836 irreducible k-points) on 4 vCPUs (Intel Xeon), summing to 50 s.", "Together these used 1.8 vCPU-hours."]}}